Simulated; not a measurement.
{"property": "capture of carriers at a defect's level", "host": "α-Al₂O₃", "formula": "Al2O3", "space_group": "R-3c", "defect": "F on a site of O next to Ga on a site of Al", "symbol": "F_O–Ga_Al", "level": "(+1/0)", "method": "Every value is calculated by DFT, and not measured, in our plane-wave PAW DFT code. Each is under its method's name: the screened hybrid HSE06; DD-r²SCAN, which is r²SCAN with a share of 1/ε∞ = 0.322 of unscreened exact exchange; the middle-range hybrid HISS; or plain r²SCAN, whose gap is too narrow. The cell has 190 sites, on r²SCAN's lattice, with one mean-value k-point and smooth cutoffs centred on 510 eV (HSE06 and HISS) and 570 eV (DD-r²SCAN and r²SCAN). Each charge's start came from a search of many sites, shapes and spins in r²SCAN and HSE06, on an earlier build. HSE06 relaxed those starts. To find two states that a downhill path joins, one charge's structure is then given the other charge and relaxed. Each method relaxed both states at those spins, and followed each along the line through the minima, with closed shells kept unpolarised. Lower electronic states were searched for at both minima's structures, and not at the other points. The points take a looser SCF tolerance than the default, which moved a test's energy by under 0.2 meV. Where the carrier leaves its orbital on the defect, the difference of the two curves is extended as a straight line. Levels have Kumagai and Oba's correction (Phys. Rev. B 89, 195205), and count from that method's own band edges. The ions beyond the cell are added, as a second vibration that a point charge displaces, to the relaxation energies, Huang–Rhys factors, light, barriers and cross-sections. Cross-sections follow Alkauskas, Yan and Van de Walle (Phys. Rev. B 90, 075202), on each method's anharmonic curves. All take HSE06's electron–phonon coupling with the bands within 26 meV of the edge, uncorrected for the cell's charge, and a point charge's Sommerfeld factor at HSE06's harmonic mean mass. That analysis is by our own code. There is no spin–orbit coupling, dispersion term, vibrational entropy or narrowing of the gap by vibrations.", "lab_check": {"result": "This kind missed most of the marks that were set before it was compared with measurements. Only its levels passed. The figures are HSE06's, mostly for Si, Ge and GaN, and no gate oxide or silicon nitride was checked.", "levels": "Passed in HSE06 and DD-r²SCAN, and missed in the other two. 55 of 57 were found, and missed by 0.13 eV on average (10% of the gap), and by up to 0.67. DD-r²SCAN's missed by 0.13, HISS's by 0.18 and r²SCAN's by 0.28. Differences within a host missed by 0.14 eV, which is 90% of their mean size, though those over 0.2 eV had the right sign in 93% of pairs. The only three in oxides (Ga₂O₃ and ZnO) were all about 0.4 eV too shallow (34 to 71% of their depth). HSE06's gaps of GaN and AlN are 8% too narrow, and the other hybrids' 5 to 16% too wide. Oxides' gaps may be further off.", "relaxation_energies": "Missed. 20 were too large by 0.17 eV on average (53% of the measured mean), as an offset and not a factor, and the other hybrids' were larger still. In GaN about 0.07 eV of that comes from how the measured ones are defined. Changes within a host were good to 28%, and those over 0.1 eV had the right sign in 96% of pairs. Ten phonon energies were 37% too low, largely as they leave out the ions beyond the cell.", "light": "Missed. All 16 energies were too low, by 0.45 eV on average (17%; DD-r²SCAN's missed by 12% and HISS's by 11%) and by up to 1.3 in ZnO, though changes over 0.2 eV within a host all had the right sign. Ten widths in GaN were within 11% on average, but their order was unreliable.", "cross_sections": "Missed badly. 30 of 44 got a value. The 16 that release under three times their relaxation energy were off by a median factor of 10, and by up to 10⁵. The other 14 were off by a median factor of about 6,000, and by up to 10¹⁰ or more, nearly all too low, as were all 7 at attractive centres.", "barriers": "Missed. The cross-sections' own had a value for only 11, which missed by 0.02 eV on average, or as much as their size. Of the 16 classical barriers on the curves, 8 were under 0.1 eV, and the rest were 0.12 to 2.3 eV. So a high barrier or a small cross-section here doesn't show that the real capture is slow."}, "known_error": "A random sample, of 69 levels of 25 defects, was repeated in HSE06 in a cell about twice as large, at one k-point. In gaps over 2 eV the levels moved by 0.3% of the gap on average, the relaxation energies by 1.5% of their mean and the barriers by 5% of theirs. In narrower gaps those were 1.3%, 7% and 27%, the last mostly in a few cases. Cross-sections typically moved under twofold, but at worst by over 10⁵ (in Ge). By the later, fuller set of those repeats, about one in nine distances between the minima, and one in seven Huang–Rhys factors, moved by 10% or more. Searching 26 crossings in all coordinates changed their barriers by about 20% of their mean, and lowered 5 by over 0.1 eV. In a small cell, VASP's HSE06 repeated 172 sums of the two relaxation energies to 0.3% of their mean in the wider gaps, and to 0.5% in the narrower. In one more it ended in another electronic state, and was 55% higher. A barrier that rests on an extended curve is rough. Searching 61 defects again, with three times the random moves, found a lower state at 7 of their 183 stable charges (4%).", "definitions": "Q is the mass-weighted distance along the straight line from the higher charge's minimum (x = 0) to the lower's (x = 1). A charge's relaxation energy is its energy at the other's structure above its own minimum. Its phonon energy is from the cell's curvature along Q about that minimum, and its Huang–Rhys factor counts the phonons in its relaxation. A barrier on the curves is the least classical energy at which the two states meet, with the carrier at its band's edge. Tunnelling or a crossing off the line can make a real activation energy far lower, and a repulsive centre's field adds to it. Marcus's is (released − λ)²/4λ, for the mean relaxation energy λ, where the two are within twofold. A capture is inverted if it releases more than the final charge's relaxation energy. Light's energies are vertical ones, between the level and that band's edge. They're given where they lie in the gap and both charges keep the carrier on the defect, and don't show that it glows. A width is at half height, for a Gaussian. It takes one vibration along the line for all those in the cell, and so is narrower than they would give wherever soft and stiff ones both take part. A cross-section is for direct capture by many phonons alone, into one final structure, and is the coefficient over √(3kT/m), with the density-of-states mass. It leaves out capture through excited or hydrogen-like states, other vibrations, Auger capture and light, so a real one can be far larger. The carrier is taken to be in its band, though many oxides trap holes by themselves. A host's atom between the sites, with an empty site beside it, has sometimes just swung aside by about 1 Å, with its bonds whole. A small v is a vacancy.", "notes_with_values_in_HSE06_unless_they_name_another_method": ["Some of these results are doubtful; see the notes after them."], "band_gap_eV": {"HSE06": 8.11, "DD-r²SCAN": 10.15, "HISS": 9.45, "r²SCAN": 7.15}, "level_above_valence_band_eV": {"HSE06": 6.6, "DD-r²SCAN": 7.76, "HISS": 7.38, "r²SCAN": 5.77}, "distance_between_the_minima_u½Å": {"HSE06": 2.56, "DD-r²SCAN": 2.67, "HISS": 2.67, "r²SCAN": 2.57}, "longest_move_of_an_atom_Å": {"HSE06": 0.33, "DD-r²SCAN": 0.36, "HISS": 0.35, "r²SCAN": 0.34}, "part_of_each_relaxation_energy_from_ions_beyond_the_cell_eV": 0.39, "states": [{"charge": 1, "net_spin_μB": 0, "structure_in_HSE06": "One F lies on a 4-fold site of O, with 3 Al at 1.90 to 2.18 Å and 1 Ga at 2.04 Å. One Ga lies on a 6-fold site of Al, with 5 O at 1.87 to 2.02 Å and 1 F at 2.04 Å. Those two atoms are 2.04 Å apart.", "relaxation_energy_eV": {"HSE06": 2.12, "DD-r²SCAN": 2.3, "HISS": 2.3, "r²SCAN": 2.09}, "phonon_energy_meV": {"HSE06": 50, "DD-r²SCAN": 51, "HISS": 51, "r²SCAN": 49}, "Huang_Rhys_factor": {"HSE06": 38.0, "DD-r²SCAN": 41.0, "HISS": 41.0, "r²SCAN": 38.0}}, {"charge": 0, "net_spin_μB": 1, "structure_in_HSE06": "One F lies 0.38 Å from a 4-fold site of O, with 3 Al at 1.80 to 2.10 Å, 1 Ga at 2.30 Å and 1 O at 2.32 Å. One Ga lies on a 6-fold site of Al, with 5 O at 1.93 to 2.25 Å and 1 F at 2.30 Å. Those two atoms are 2.30 Å apart.", "relaxation_is_a_rough_one_from_an_extended_curve_in": "HSE06, DD-r²SCAN, HISS and r²SCAN", "relaxation_energy_eV": {"HSE06": 1.88, "DD-r²SCAN": 2.31, "HISS": 2.31, "r²SCAN": 2.02}, "phonon_energy_meV": {"HSE06": 47, "DD-r²SCAN": 49, "HISS": 49, "r²SCAN": 47}, "Huang_Rhys_factor": {"HSE06": 35.0, "DD-r²SCAN": 43.0, "HISS": 43.0, "r²SCAN": 38.0}}], "electron_capture": {"reaction": "F_O–Ga_Al(+1) + e⁻ → F_O–Ga_Al(0)", "centre": "attractive", "energy_released_eV": {"HSE06": 1.51, "DD-r²SCAN": 2.39, "HISS": 2.06, "r²SCAN": 1.38}, "barrier_rests_on_an_extended_curve_in": "HSE06, DD-r²SCAN, HISS and r²SCAN", "barrier_on_the_curves_eV": {"HSE06": 0.02, "DD-r²SCAN": 0.0, "HISS": 0.01, "r²SCAN": 0.05}, "Marcus's_barrier_eV": {"HSE06": 0.03, "DD-r²SCAN": 0.0, "HISS": 0.01, "r²SCAN": 0.05}, "absorbed_light_that_frees_the_carrier_eV": {"HSE06": 3.63, "DD-r²SCAN": 4.69, "HISS": 4.37, "r²SCAN": 3.47}, "doubts_on_the_cross_section": "A value over 1.1e-13 cm² passes what s-wave scattering allows at 300 K, so it only shows that the capture is very fast.", "direct_multiphonon_cross_section_at_300_K_cm²": {"HSE06": 1.4e-12, "DD-r²SCAN": 2.6e-12, "HISS": 2.1e-12, "r²SCAN": 4.6e-13}, "its_range_among_the_hybrids_in_decades": 0.3, "in_HSE06": {"coupling_eV_per_u½Å": 0.21, "coupling_taken_at": "F_O–Ga_Al(0)", "Sommerfeld_factor_at_300_K": 10.0, "coefficient_at_300_K_cm³_per_s": 2.6e-05, "cross_section_cm²": {"150 K": 2.8e-12, "450 K": 9.1e-13}, "its_activation_energy_near_300_K_eV": -0.03}}, "hole_capture": {"reaction": "F_O–Ga_Al(0) + h⁺ → F_O–Ga_Al(+1)", "centre": "neutral", "energy_released_eV": {"HSE06": 6.6, "DD-r²SCAN": 7.76, "HISS": 7.38, "r²SCAN": 5.77}, "barrier_on_the_curves_eV": {"HSE06": "over 2.5", "DD-r²SCAN": "over 2.5", "HISS": "over 2.5"}, "Marcus's_barrier_eV": {"HSE06": "over 2.5", "DD-r²SCAN": "over 2.5", "HISS": "over 2.5", "r²SCAN": 1.68}, "emitted_light_eV": {"HSE06": 4.49, "DD-r²SCAN": 5.46, "HISS": 5.08, "r²SCAN": 3.68}, "its_width_at_0_K_eV": {"HSE06": 0.79, "DD-r²SCAN": 0.81, "HISS": 0.82, "r²SCAN": 0.78}, "doubts_on_the_cross_section": "In HSE06 the capture releases over three times its relaxation energy, where one vibration gives far too little, and other routes usually take over.", "direct_multiphonon_cross_section_at_300_K_cm²": {"HSE06": "under 1e-24", "DD-r²SCAN": "under 1e-24", "HISS": "under 1e-24", "r²SCAN": "under 1e-24"}, "in_HSE06": {"coupling_eV_per_u½Å": 0.026, "coupling_taken_at": "F_O–Ga_Al(0)", "Sommerfeld_factor_at_300_K": 1.0}}, "agreement_between_methods": {"the_level_lies": {"in the gap's upper half": "HSE06, DD-r²SCAN, HISS and r²SCAN"}, "the_lower_barrier_on_the_curves_is": {"the electron's": "HSE06, DD-r²SCAN, HISS and r²SCAN"}, "the_electron's_capture_is": {"not inverted": "HSE06, HISS and r²SCAN", "inverted": "DD-r²SCAN"}, "the_hole's_capture_is": {"inverted": "HSE06, DD-r²SCAN, HISS and r²SCAN"}, "range_of_λ_among_the_hybrids_as_percent_of_its_mean": 14}, "atoms_in_HSE06": {"orbital_that_takes_the_carrier": "By Löwdin's projections at x = 0.5 and one k-point, which can make like atoms differ, it has 49% on Ga1 (mostly s), 7% on O1 (mostly p), 7% on O2 (mostly p) and 5% on O5 (mostly p), and 3% on the half of the atoms that is furthest from the defect.", "bonds_and_near_distances_that_change_most_Å_from_+1_to_0": ["F1–Ga1 2.038 → 2.296", "O5–Ga1 2.017 → 2.251", "O4–Ga1 2.002 → 2.210", "Al2–F1 2.109 → 1.931", "Al1–F1 1.902 → 1.803", "O3–Ga1 1.927 → 2.017"], "columns": "atom | place at x = 0, in Å from the defect's middle | move to x = 1, in Å | moments at x = 0 and 1, in μB | Bader charges likewise", "nearest_atoms": ["F1 | -0.46 0.78 -0.46 | -0.18 0.27 -0.05 | 0.00 0.09 | -0.91 -0.97", "Ga1 | 0.46 -0.78 0.46 | 0.00 -0.01 -0.17 | 0.00 0.44 | 2.05 1.46", "O1 | -0.37 -2.20 -0.44 | -0.04 -0.17 -0.01 | 0.00 0.09 | -1.60 -1.64", "O2 | 2.09 -0.56 -0.44 | 0.15 -0.02 0.01 | 0.00 0.08 | -1.60 -1.63", "Al1 | 0.46 2.18 -1.36 | 0.01 0.02 0.00 | 0.00 0.01 | 2.59 2.59", "O3 | 1.12 -2.00 1.80 | 0.00 0.01 -0.03 | 0.00 0.01 | -1.64 -1.65", "O4 | 1.14 0.59 1.76 | 0.04 0.03 0.08 | 0.00 0.05 | -1.64 -1.68", "O5 | -1.09 -0.64 1.74 | -0.06 0.00 0.11 | 0.00 0.06 | -1.64 -1.68", "Al2 | -2.08 0.72 -1.82 | 0.01 0.04 0.03 | 0.00 0.01 | 2.59 2.59", "Al3 | -2.09 0.70 0.98 | 0.04 -0.03 0.02 | 0.00 0.02 | 2.59 2.59"]}, "curves_in_HSE06": {"columns": "x | Q in u½Å | the cell's energy in eV above its own minimum, of F_O–Ga_Al(+1) | of F_O–Ga_Al(0). Brackets mark a point that the curve leaves out, as one charge's electrons are changing their state there or before it, and a dash one that wasn't obtained.", "points": ["-1.08 | -2.76 | 2.619 | (4.172)", "-0.81 | -2.07 | 1.416 | (2.980)", "-0.54 | -1.39 | 0.614 | (2.175)", "-0.27 | -0.70 | 0.152 | (1.671)", "0.00 | 0.00 | 0.000 | (1.315)", "0.25 | 0.64 | 0.118 | 0.888", "0.50 | 1.28 | 0.457 | 0.426", "0.75 | 1.92 | 0.997 | 0.109", "1.00 | 2.56 | 1.721 | 0.000", "1.28 | 3.29 | 2.744 | 0.141", "1.59 | 4.06 | 4.045 | 0.595", "1.90 | 4.87 | 5.619 | 1.391", "2.24 | 5.75 | 7.523 | 2.588"]}, "host_crystal": {"primitive_cell_Å": ["-4.7596 0.0000 0.0000", "2.3798 -4.1219 0.0000", "-2.3798 1.3740 4.3321"], "supercell_matrix": [[-2, -3, -1], [0, 2, -1], [3, 0, -1]], "nearest_image_Å": 12.7, "means_over_directions_in_r²SCAN": {"optical_permittivity": 3.1, "static_permittivity": 10.1, "mean_longitudinal_optical_phonon_meV": 108}, "masses_of_one_band_and_valley_in_HSE06": {"electron": {"density_of_states": 0.38, "harmonic_mean": 0.38}, "hole": {"density_of_states": 2.1, "harmonic_mean": 0.9}}}, "notes_on_the_results": {"notes_with_values_in_HSE06_unless_they_name_another_method": ["This F_O–Ga_Al(+1) lies 0.20 eV above the lowest that was found at that charge, and so is metastable. The level between the two charges' lowest states is at 6.80 eV from the valence band's edge.", "F_O–Ga_Al(0) is never the lowest charge (a negative U), by at least 0.25 eV: +1 and -1 are equal at 6.55 eV from the valence band's edge."]}, "run_times": ["HSE06 relaxation and search for lower electronic states in our DFT code, 4 runs (190 atoms): 19 to 30 s each on one H100.", "HSE06 in our DFT code: both charges' relaxations, the points of both curves, and the searches for lower electronic states (190 atoms): 140 s on one H100.", "HSE06 relaxation of the perfect supercell, and band edges in the primitive cell, in our DFT code (190 atoms): 22 s on one H200.", "HSE06 electron–phonon couplings with the band edges in our DFT code (190 atoms): 104 s on one H100.", "DD-r²SCAN in our DFT code: both charges' relaxations, the points of both curves, and the searches for lower electronic states (190 atoms): 211 s on one H100.", "DD-r²SCAN relaxation of the perfect supercell, and band edges in the primitive cell, in our DFT code (190 atoms): 15 s on one H100.", "HISS in our DFT code: both charges' relaxations, the points of both curves, and the searches for lower electronic states (190 atoms): 182 s on one H100.", "HISS relaxation of the perfect supercell, and band edges in the primitive cell, in our DFT code (190 atoms): 28 s on one H200.", "r²SCAN in our DFT code: both charges' relaxations, the points of both curves, and the searches for lower electronic states (190 atoms): 704 s on 32 vCPUs (Intel Xeon 6975P-C).", "r²SCAN relaxation of the perfect supercell, and band edges in the primitive cell, in our DFT code (190 atoms): 20 s on 32 vCPUs (Intel Xeon)."]}